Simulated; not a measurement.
{"formula": "PdV2O6", "space_group": "C2/m", "property": "refractive index and optical absorption", "method": {"name": "r²SCAN by independent particles, moved to HSE06's gap, without excitons, local fields, phonons or spin–orbit coupling", "program": "dft", "known_error": "In our tests on 54 crystals with direct gaps over 1.2 eV, it missed the refractive index measured below the gap by 3% on average, while Abbe numbers were about a quarter too high, and absorption near the edge was often only half the measured."}, "notes": ["The onsets share the error of HSE06's gap. We have no test on such crystals, and in our tests on nine compounds of Pd, Pt or Ir without moments, none an oxide, fluoride or chloride, HSE06 missed the measured gap by 0.3 eV on average, either way.", "Coordinates of k are in the reciprocal axes of the conventional cell."], "caution": "Some of these results are doubtful; see the notes after them.", "structure": {"cell": {"a": 9.265, "b": 3.577, "c": 6.471, "beta": 110.94}, "sites": [["Pd", "2a", 0, 0, 0], ["V", "4i", 0.1911, 0, 0.6482], ["O", "4i", 0.0261, 0, 0.713], ["O", "4i", 0.3025, 0, 0.4277], ["O", "4i", 0.3391, 0, 0.8879]], "relaxed_in": "r²SCAN", "starting_structure": "a calculated one from the Alexandria database"}, "values": {"refractive_index_at_long_wavelengths": 2.88, "electronic_permittivity": 8.27, "refractive_index_at_589_nm": 3.04, "refractive_index_at_589_nm_by_polarisation": {"at 19° from c": 2.74, "along b": 2.84, "at 40° from a": 3.51}, "birefringence_at_long_wavelengths": 0.377, "birefringence_at_589_nm": 0.763, "abbe_number": null, "onset_of_direct_absorption_at_1_per_μm_eV": 1.78, "onset_above_band_gap_eV": 0.18, "onset_of_direct_absorption_at_10_per_μm_eV": 1.93, "direct_absorption_at_589_nm_per_μm": 8.4, "efficiency_of_an_ideal_solar_cell_0.5_μm_thick_by_direct_absorption_percent": 23.8}, "ground_state": {"method": "r²SCAN", "program": "dft", "energy_above_hull_meV_per_atom": 47, "magnetic_order": "none"}, "notes_on_the_results": {"notes": ["Every transition is moved up by 1.22 eV, which makes the least direct gap 1.78 eV, as in HSE06. The band gap in HSE06 is 1.60 eV, and without phonons nothing is absorbed between the two.", "The transition across r²SCAN's least direct gap, at a point near k = (0, 0.22, 0), is weak: its Kane energy 2|p|²/m is 0.06 eV, as a mean over polarisations. No transition at that point up to 3.0 eV higher has a mean Kane energy of 1 eV.", "The polarisations' onsets lie close together: their spread, from where one reaches 1 per μm to where all do, is 0.05 eV.", "Up to 9 eV, the mean ε₂, smoothed by 0.1 eV, has peaks of 3.1 at 2.0 eV, 12 at 3.0 eV, 9.8 at 4.2 eV and 7.6 at 6.7 eV.", "Light of 589 nm lies above the direct gap, so the index there is the real part of a complex one, which we haven't tested and which can change fast with the wavelength. The mean index doesn't rise from 656 nm to 486, where it is 3.45 and 3.40, so it has no Abbe number.", "Sunlight (AM1.5G) offers 25.5 mA/cm² above the band gap of 1.60 eV, of which a film 500 nm thick on a mirror, with no reflection at its front, absorbs 19.9 by direct transitions. With only the radiative loss of a perfect absorber with that gap, a film's efficiency would be 23.8%. That is as uncertain as the absorption near the edge.", "The shift exceeds the gap that it corrects, so the strength of the absorption near the edge is uncertain.", "The remaining notes are on the crystal's structure and ground state.", "Another structure of this formula, one from Alexandria in space group C2/c, lies 26 meV per atom below the crystal.", "In r²SCAN, a gap as narrow as this crystal's is often half the real one, or less."]}, "run_times": {"this_property": ["HSE06 single point with band energies (9 atoms, 240 k-points, bands at 8 k-points): 15 s on 16 vCPUs (Intel Xeon).", "r²SCAN single point with independent-particle optics (9 atoms, 392 k-points, 196-point k-mesh for the optics, 79 bands, k·p interpolation between the k-points): 63 s on 4 vCPUs (Intel Xeon).", "r²SCAN single point with independent-particle optics (9 atoms, 392 k-points, 1 k-point for the optics, 27 empty bands): 34 s on 4 vCPUs (Intel Xeon).", "Together these used 10 vCPU-minutes."]}}